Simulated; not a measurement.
{"film": "amorphous InGaZnO₄", "defect": "one added H", "method": "Plane-wave PAW DFT in VASP 6.6.1, with the potentials In_d, Ga_d_GW, Zn, O and H, at 450 eV, in a periodic amorphous cell of about 72 metal atoms, made self-consistent at the one k-point (¼, ¼, ¼). Each run begins with a rough one in PBEsol, which in a charged cell gives a BRMIX warning, as it starts from neutral atoms. Every run is a single point at a structure that r²SCAN relaxed in our DFT code, in a cell that a learned potential had quenched. A defect's structure is a minimum from a search about one site. It needn't be the lowest there, nor its charge the stable one. The cell has one defect for about 100 O, and a uniform background cancels any charge. Its O are matched to the perfect film's by the least movement, which also names any vacant site, and a distance from the defect is from the nearest of that site and its H. r²SCAN and LAK are meta-GGAs, and HSE06 is a screened hybrid. A shift is a core electron's binding energy, as XPS sees it, less its element's mean in the perfect cell. An initial-state shift has no hole, and is that of the depth of r²SCAN's 1s level, for the metals too. A shift with the hole comes from the cost in total energy of taking an electron from one atom's O 1s, In 3d, Ga 2p or Zn 2p shell and out of the cell, while the valence electrons relax, without spin, and the atoms and the other core electrons are held. That cost less the 1s level's depth is set against its mean over eight O, or two atoms of that metal, drawn at random from the perfect cell, and the difference is added to the initial-state shift. A defect's cell is aligned with the perfect one on the levels of the half of the atoms that lie furthest from the defect. The atoms described are any hydroxyl's O, the nearest metal to any H on metal and, where electrons are trapped, the nearby metal or pair of metals whose spheres gain most s electrons in r²SCAN. Beside an H, those must also match the metals that hold the electrons in our DFT code. If that leaves no O or no metal, the most changed one is added, which is that within 4 Å whose 1s level the defect moves most, up or down. In, Ga and Zn count as bonded to O within 2.65, 2.35 and 2.5 Å, and to H within 2.45, 2.2 and 2.25, and H to O within 1.3.", "film's_making": "The film is modelled by 8 cubic, periodic and stoichiometric cells of 168 atoms, with no surface and no hydrogen of their own. A learned potential cooled each from a melt, at 10 K/ps from 1,900 to 700 K, at no pressure. r²SCAN relaxed the cells to zero pressure, though a cube keeps a shear stress of about 1 GPa, and aged them: it put a vacancy (neutral, and +2) or a proton at each O, or a hydride beside each metal atom, relaxed, undid that and relaxed again, and kept any form that was over 0.04 eV lower with no O–O or metal–metal bond. A wider search can still find lower ones. A sputtered or ALD film isn't made so, and its structure may differ.", "known_errors": "An initial-state shift can have the wrong sign beside a defect: in our first 450 or so defects, r²SCAN's hole added 0.4 to 1.0 eV at a hydroxyl, and took 0.3 to 1.0 eV from a metal with trapped electrons, 0.2 ± 0.1 from a hydride's metal and 0.1 ± 0.2 from an O beside a vacancy. Beside a charged defect that was alone, with no free carriers, the shifts would be roughly 0.2 eV higher for each positive charge and lower for each negative one, which can be 100% of them, and that isn't added. The few drawn atoms leave the zero of the shifts with a hole unsure by about 0.04 eV, or 8% of a shift of 0.5 eV. In five defects' cells, a cutoff of 600 eV or four k-points moved r²SCAN's shifts by at most 0.01 eV, or 2% of their mean size. Between gases, such shifts were within about 5% of those of PySCF with all electrons, though each metal had only two or three gases. No larger cell was tried, and no second code has repeated a film.", "lab_check": "Against hydroxyls' measured O 1s shifts in eight crystalline hydroxides and oxyhydroxides, r²SCAN's were 14% (0.16 eV) off on average, mostly too small, which passes our bar of 25%. LAK's and HSE06's were 12% off. In amorphous InGaZnO₄, ZnGa₂O₄ and ZnAl₂O₄, seven separations of O 1s from a metal's line, less the same in that metal's own oxide, were 92% (0.23 eV) off in r²SCAN, which misses that bar, though the sources themselves scatter by 0.1 to 0.3 eV. The shifts of metal–metal bonds in GaSe and InSe had the right sign and were 33% too small, but are too few for a test. No shift at a vacancy or a hydride was checked.", "series": "XPS shifts: added H atoms in amorphous InGaZnO₄", "cell": {"name": "cell 6, site 73", "atoms_with_no_defect": "In24 Ga24 Zn24 O96", "side_Å": 12.75, "film's_density_g/cm³": 5.84}, "charge": "−1", "hydrogen_is": "H on metal", "atoms_within_4_Å_of_the_defect_or_described_below,_by_their_numbers_in_this_cell,_xyz_in_Å": "H 168: 0.00 0.00 0.00; Zn 58: -0.71 1.38 -0.69; Ga 32: -0.08 -1.36 -1.27; O 164: -0.37 0.28 -2.39; O 134: 0.36 -2.52 0.32; O 111: 2.59 0.22 0.77; O 105: -2.11 -0.35 1.74; O 109: -1.88 -1.87 -0.76; In 7: -1.52 -2.31 1.25; O 140: 0.90 2.61 -1.27; O 73: 1.62 -1.50 -2.16; O 84: -2.66 1.64 -0.87; O 128: -1.06 3.04 0.63; In 0: 1.66 0.72 -2.76; In 17: 1.99 0.96 2.63; Zn 56: 2.84 1.92 -0.19; O 87: -0.04 1.36 3.19; Ga 25: -1.18 -0.03 3.27; O 96: 1.92 2.87 1.28; O 77: -0.59 -1.79 3.32; In 3: -3.56 0.92 1.04; Ga 35: 0.59 3.79 0.28; Ga 41: 1.85 -3.36 0.92; O 158: -0.85 -2.17 -3.21", "about_this_form": ["This form came from a search for H on metal, which usually isn't the lowest at this charge: in r²SCAN a hydroxyl beside a metal–metal bond is often lower."], "atoms": [{"line": "O 1s of atom 164", "is": "the most changed O within 4 Å", "neighbours_(and_how_many_O_each_metal_has)": "Zn at 1.94 Å (5 O), Ga at 2.00 Å (5 O), Zn at 2.05 Å (4 O), In at 2.11 Å (6 O)", "from_the_defect_Å": 2.43, "in_the_perfect_film": "Ga at 1.93 Å (5 O), Zn at 1.94 Å (4 O), Zn at 2.13 Å (5 O), In at 2.16 Å (6 O)", "moved_from_there_Å": 0.45, "initial-state_shift_in_r²SCAN_eV": -0.43, "of_which_the_change_from_the_perfect_film_eV": -0.8, "shift_with_the_hole_eV": {"r²SCAN": -0.52, "LAK": -0.57, "HSE06": -0.57}}, {"line": "Zn 2p of atom 58", "is": "the nearest metal to an H on metal", "neighbours": "O at 1.97, 2.05, 2.12 and 2.15 Å; H at 1.70 Å; nearest metal Ga at 2.87 Å", "from_the_defect_Å": 1.7, "in_the_perfect_film": "O at 1.91, 1.94, 2.00 and 2.05 Å; nearest metal Ga at 2.84 Å", "moved_from_there_Å": 0.46, "initial-state_shift_in_r²SCAN_eV": -0.2, "of_which_the_change_from_the_perfect_film_eV": -0.3, "shift_with_the_hole_eV": {"r²SCAN": -0.39, "LAK": -0.41, "HSE06": -0.39}}], "other_atoms_within_4_Å": {"columns": "the atom (and its neighbours), its distance from the defect in Å, its initial-state shift in r²SCAN, and the change in that from the perfect film, in eV", "rows": ["Ga 32 (5 O and 1 H, was 5 O) 1.86 0.16 -0.16", "O 134 (InGa2) 2.57 -0.07 -0.36", "O 111 (In2Zn) 2.72 -0.56 -0.16", "O 105 (In2Ga) 2.76 -0.26 -0.16", "O 109 (InGa2) 2.76 0.00 -0.12", "In 7 (5 O) 3.03 0.24 -0.07", "O 140 (InGa2Zn2) 3.04 -0.25 -0.15", "O 73 (In3Ga) 3.08 -0.20 -0.10", "O 84 (In2Zn2) 3.24 -0.27 -0.19", "O 128 (InGaZn2) 3.28 -0.34 -0.10", "In 0 (6 O) 3.30 0.04 -0.32", "In 17 (6 O) 3.43 -0.50 -0.02", "Zn 56 (5 O) 3.44 -0.32 -0.12", "O 87 (InGa2) 3.46 -0.24 0.04", "Ga 25 (4 O) 3.48 -0.04 -0.04", "O 96 (In2GaZn) 3.68 -0.42 -0.05", "O 77 (InGa2Zn) 3.82 0.27 -0.04", "In 3 (6 O) 3.83 -0.14 -0.10", "Ga 35 (5 O) 3.85 0.04 -0.04", "Ga 41 (4 O) 3.94 -0.20 -0.11", "O 158 (InGa2Zn) 3.96 0.04 -0.50"]}, "initial-state_shifts_in_r²SCAN_of_the_cell's_96_O": {"mean_change_from_the_perfect_film_of_the_13_within_4_Å_eV": -0.21, "greatest_eV": {"here": 0.83, "at_the_same_sites_in_the_perfect_film": 0.78}, "number_over_+0.8_eV": {"here": 1, "at_the_same_sites_in_the_perfect_film": 0}}, "rough_addition_to_the_shifts_beside_the_defect_if_it_were_alone,_with_no_background_or_free_carriers,_as_a_point_charge_in_the_film's_calculated_static_permittivity_eV": -0.2, "mean_seconds_for_one_hole_on_16_vCPUs,_with_the_last_two_starting_from_r²SCAN's_orbitals": {"the start in PBEsol": 254, "r²SCAN": 454, "LAK": 432, "HSE06": 2914}, "run_times": ["r²SCAN ground state, with core levels and field gradients, in VASP, 2 runs (168 to 169 atoms): 469 to 497 s each on 16 vCPUs (Intel Xeon).", "single points with a core hole in r²SCAN, then LAK, then HSE06, in VASP, 2 runs (169 atoms): 3,284 to 4,831 s each on 16 vCPUs (Intel Xeon).", "LAK ground state, with core levels and field gradients, in VASP (169 atoms): 1,222 s on 16 vCPUs (AMD EPYC).", "HSE06 ground state, with core levels and field gradients, in VASP (169 atoms): 4,606 s on 16 vCPUs (AMD EPYC)."]}